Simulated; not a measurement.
{"formula": "Sr4Pt4Si", "space_group": "P4_2/n", "property": "electric field gradients and quadrupole couplings", "method": {"name": "r²SCAN", "program": "dft", "known_error": "These runs use's own PAW data, which differ from the ground state's."}, "notes": ["The gradients are for atoms at rest. Vzz is the tensor's principal value of largest size. A coupling is the size of eQVzz/h, for the isotope's tabulated quadrupole moment Q (Stone, IAEA, INDC(NDS)-0833, 2021).", "Spin–orbit coupling is left out, which can move the gradients at and beside Pt. In our tests it moved some heavy elements' by next to nothing, and Bi's in Bi₂Se₃ by over half.", "We haven't compared a gradient at Pt with measurement, so the known error doesn't cover it."], "caution": "Some of these results are doubtful; see the notes after them.", "values": {"sites": {"Sr": {"Vzz_1e21_V_per_m2": -8.19, "asymmetry": 0.23, "isotope": "87Sr", "quadrupole_coupling_size_MHz": 60.4, "highest_NQR_line_MHz": 10.0}, "Pt": {"Vzz_1e21_V_per_m2": -23.9, "asymmetry": 0.6, "Vzz_axis": "at 26° to its shortest bond (to Si)"}, "Si": {"Vzz_1e21_V_per_m2": 3.2, "asymmetry": 0.0}}}, "structure": {"origin_choice": 2, "cell": {"a": 8.726, "c": 6.146}, "sites": [["Sr", "8g", 0.0366, 0.6828, 0.1087], ["Pt", "8g", 0.0353, 0.3665, 0.4022], ["Si", "2a", 0.25, 0.25, 0.25]], "relaxed_in": "r²SCAN", "starting_structure": "a calculated one from the Alexandria database"}, "ground_state": {"method": "r²SCAN", "program": "dft", "energy_above_hull_meV_per_atom": 64, "magnetic_order": "none"}, "notes_on_the_results": {"notes": ["By Löwdin's projections in the DFT code, Pt's d orbitals hold 9.12 electrons, and dxy + dx²−y² − (dxz + dyz)/2 − dz² is +0.17, with z along the axis of Vzz. These counts move charge from anions to cations, so they compare only between sites with like neighbours, and to about 0.03 electron. A positive imbalance makes Vzz more positive, but uneven p orbitals, which aren't counted, often outweigh it.", "The gradient at Pt is what is left of large parts that cancel.", "At Sr and Si, a coarser mesh of k-points may change the gradient by up to a quarter, or by 0.04 × 10²¹ V/m² where it is small."]}, "run_times": {"this_property": ["r²SCAN single point with electric field gradients (18 atoms, 432 k-points): 3.0 min on 4 vCPUs (Intel Xeon).", "r²SCAN single point with electric field gradients on a coarser k-mesh as a check (18 atoms, 180 k-points): 34 s on 4 vCPUs (Intel Xeon).", "r²SCAN single point (18 atoms, 180 k-points): 21 s on 16 vCPUs (Intel Xeon).", "Together these used 20 vCPU-minutes."]}}